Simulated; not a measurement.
{"formula": "BaSnSb2", "space_group": "I4/mcm", "property": "plasma frequency and Fermi velocity", "method": {"name": "r²SCAN+rVV10", "program": "The DFT code and BoltzTraP2 26.3.1", "known_error": "In our tests on 28 metals, its plasma frequencies missed the measured ones by 13% in the median and were mostly too high, most of all in the magnets Fe and FeSn, at 1.7 and 2.6 times the measured."}, "notes": ["BoltzTraP2 interpolated the bands from 511 irreducible k-points. The sums over the Fermi surface are at 300 K, without spin–orbit coupling. The plasma frequency is Drude's, unscreened. All electrons are taken to have one mean free path λ, which isn't calculated. Correlations that make electrons heavier are left out."], "values": {"plasma_frequency_eV": 1.54, "rms_fermi_velocity_1e5_m_per_s": 4.51, "resistivity_times_mean_free_path_1e-16_ohm_m2": 102, "lowest_plasma_frequency_eV": 1.43, "highest_plasma_frequency_eV": 1.75, "resistivity_times_mean_free_path_along_best_axis_1e-16_ohm_m2": 85.8, "resistivity_times_mean_free_path_along_worst_axis_1e-16_ohm_m2": 113}, "structure": {"cell": {"a": 8.455, "c": 7.487}, "sites": [["Ba", "4a", 0, 0, 0.25], ["Sn", "4b", 0, 0.5, 0.25], ["Sb", "8h", 0.1828, 0.6828, 0]], "relaxed_in": "r²SCAN+rVV10", "starting_structure": "a calculated one from the Alexandria database"}, "ground_state": {"method": "r²SCAN+rVV10", "program": "dft", "energy_above_hull_meV_per_atom": 7, "magnetic_order": "none"}, "notes_on_the_results": {"notes": ["The plasma frequency is 1.43 eV in the ab plane and 1.75 along c, with a root mean square of 1.54. On their own k-mesh, these sums have 0.15 states per eV and atom at the Fermi level.", "The resistivity times λ is 113 × 10⁻¹⁶ Ω m² in the ab plane and 85.8 along c, with a harmonic mean of 102."]}, "run_times": {"this_property": ["r²SCAN+rVV10 single point with band energies (8 atoms, 192 k-points, bands at 36 k-points): 19 s on 4 vCPUs (AMD EPYC).", "r²SCAN+rVV10 single point with band energies, 6 runs (8 atoms, 192 k-points): from 10 s (bands at 84 k-points) to 31 s (bands at 511 k-points) on 16 vCPUs (AMD EPYC), summing to 1.8 min.", "BoltzTraP2, band interpolation and Boltzmann transport, 4 runs (8 atoms, 4 bands): from 3 s (36 irreducible k-points) to 5 s (511 irreducible k-points) on 4 vCPUs (Intel Xeon), summing to 14 s.", "Together these used 31 vCPU-minutes."]}}